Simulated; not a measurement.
{"formula": "ZnInGaO4", "crystal": "ordered InGaZnO4", "space_group": "R3m", "property": "how much a point defect lowers the lattice thermal conductivity", "of": {"defect": "Ge on In's site", "site": "3a (0, 0, 0.2153)", "charge": 1, "unpaired_electrons": 0, "guest's_distance_from_that_site_in_r²SCAN_Å": 0.0, "masses_amu": {"Ge": 72.6, "In": 114.8}, "1e20_per_cm3_as_percent_of_the_atoms": 0.12}, "series": ["Defects on In's site in ordered InGaZnO4, at a charge of +1, as scatterers of heat", "Ge on In's site in ordered InGaZnO4, at each charge, as a scatterer of heat", "Ge on In's site in different crystals, at a charge of +1, as a scatterer of heat"], "method": {"programs": "VASP 6.6.1 for the forces, phono3py 4.13 for three-phonon scattering and the Boltzmann equation, FourPhonon 1.3 for four-phonon scattering, and our own scripts for the sum over the three lowest branches, isotope scattering (by Tamura's formula), relaxations, force constants and T-matrix", "steps": ["The defect's spin and starting structure were taken from a separate search of ours in VASP, among several structures. By that search's energies in r²SCAN, set against HSE06's band edges, this is its stable charge for Fermi levels from 0 to 3 eV above the valence-band top, in a gap of 3.03 eV.", "It was relaxed in r²SCAN in supercells of 63 and 175 sites, and from r²SCAN's structure in HSE06 and in PBEsol in 63, each at that method's own lattice constants, in a uniform background charge. Its distances and stretching constants are given for the large supercell in r²SCAN, and for the small one in the other two.", "In each of those, force constants were calculated for the guest and its first neighbours, and for any far-moved or spin-bearing atoms and their neighbours, by moves of ±0.02 Å, with symmetry used for equivalent atoms. In r²SCAN's small supercell that was done for the nearest 14 atoms, out to about the second neighbours, and every method takes the outer ones' part from there. HSE06 and PBEsol take the change from the small supercell to the large one from r²SCAN. Further out, to about 9 Å, the change in the force constants comes from the defect's strain and the pure crystal's third-order constants.", "Each phonon's rate of scattering is the T-matrix's, which holds to all orders for one defect in an endless crystal (after Mingo and others, 2010). It's averaged over the defect's orientations, multiplied by the concentration, and added to the phonon's other rates. A rate that is given for a frequency is a weighted mean over the phonons within about 12% of it, each scaled to it as the fourth power (or within about 20% and as the square, for the pure crystal's). So near a sharp resonance it can be far from the rate at that very frequency. Mass and bonds interfere, so their separate parts don't add up to the whole. A resonance here is a frequency at which one scattering channel's phase shift rises through an odd multiple of π/2, where that channel scatters as strongly as it can. It may be sharp or very broad, and is counted only if the shift goes on by at least 0.1π before it falls back. The shifts are found with the crystal's spectrum smoothed over about 0.2% of its highest frequency, so a resonance that needs a sharper feature of that spectrum, such as a flat band's edge, isn't counted. In 200 tests on coarser grids of frequencies and wavevectors, 96% gave the same result within 3%. In the others the lowest resonance moved by up to 60%, or was found on only one grid.", "The pure crystal was relaxed in each method, at 0 K and with no thermal expansion. HSE06's was relaxed in r²SCAN with the hybrid's change in the forces and stress added, as found in a supercell of 63 atoms.", "Its harmonic force constants come from moving each atom by ±0.02 Å, in r²SCAN in a supercell of 224 atoms. HSE06's and PBEsol's are those, plus the method's own difference from r²SCAN in 63 atoms. Each supercell has one k-point, away from Γ, and a cutoff of 420 eV. The dipoles' long-range part has VASP's Born charges in PBEsol, and the electronic permittivity in r²SCAN from our DFT code. It's multiplied by 1.07 in HSE06 and 0.89 in PBEsol, as fitted to their distant force constants.", "Its third- and fourth-order constants were fitted to the forces in small, randomly shaken supercells, in r²SCAN and in PBEsol. HSE06 has no fit of its own. It takes r²SCAN's, with the third order multiplied by 0.97, the ratio of the two methods' cubic forces in one shaken supercell.", "The conductivity is the lattice's alone, with three-phonon, four-phonon and natural isotope scattering, and is a mean over directions unless one is named. Relaxation times were summed over a mesh of 4,761 wavevectors, except in the three lowest branches, which our own script summed over 6,000 distinct ones that crowd towards Γ. There the three- and four-phonon rates are interpolated, with the three-phonon ones near Γ calculated on meshes two and four times as fine. For longer waves than were calculated, both are taken to fall as the square of the frequency. What the full solution of the Boltzmann equation adds to the relaxation times' result was taken from a mesh of 729 wavevectors, and the tunnelling between branches was added."], "known_error": "This method missed our pass mark against measurements at 300 K. For 11 impurities that give few free carriers, r²SCAN's added thermal resistivity is typically off by a factor of 1.6, either way, where the mark was 1.5. The worst three are off by 2.5 to 3, and the conductivity itself typically by 22%. Of 21 pairs of their samples that differ clearly, 15 are in the right order. A twelfth impurity gave no result. No oxide is in that check. It's much worse for dopants that give free carriers. For five in Si, 3C-SiC and GaN, the measured added resistivity is typically four times r²SCAN's, and can be far more, probably because the carriers' own scattering is left out. So these values aren't those of a crystal with that many free carriers. The change in the force constants is cut off beyond the nearest atoms, in every method alike. Against r²SCAN's own forces for a frozen sound wave, on ten dopants, that put the bonds' part of the scattering off by about 10% in the middle of the acoustic band, and by a typical factor of 1.5 (2.7 at worst) at the lowest frequencies tested, either way. Against published calculations of 12 defects, r²SCAN's added resistivity is within 40% for nine. For three shallow dopants it's about two to four times smaller than theirs, which we haven't explained."}, "results": {"r²SCAN": {"mean_conductivity_at_300_K_without_free_carriers_W_per_m_K": {"pure": 24.6, "1e17 per cm³": 24.6, "1e18 per cm³": 24.6, "1e19 per cm³": 24.4, "1e20 per cm³": 22.8, "1e21 per cm³": 16.9}, "defects_per_cm3_that_lower_it_by": {"a tenth": 1.5e+20, "half": "over 1e21"}, "with_1e20_defects_per_cm3": {"fall_at_300_K_percent": 7.4, "added_thermal_resistivity_at_300_K_m_K_per_kW": 3.2, "conductivity_at_300_K_with_part_of_the_scattering_W_per_m_K": {"the change of mass alone": 24.1, "the change of the bonds alone": 23.3}, "other_conductivities_W_per_m_K": {"across c, at 300 K": {"pure": 27.8, "with_defects": 25.6}, "along c, at 300 K": {"pure": 18.2, "with_defects": 17.3}, "at 200 K": {"pure": 43.5, "with_defects": 38.6}, "at 400 K": {"pure": 17.2, "with_defects": 16.3}, "at 600 K": {"pure": 10.6, "with_defects": 10.3}, "with boundaries that limit free paths to 20 nm, at 300 K": {"pure": 5.76, "with_defects": 5.35}, "with boundaries that limit free paths to 100 nm, at 300 K": {"pure": 10.4, "with_defects": 9.4}, "with boundaries that limit free paths to 1000 nm, at 300 K": {"pure": 17.0, "with_defects": 15.4}}, "below_which_half_of_the_heat_is_carried_by_relaxation_times_at_300_K": {"frequency_THz": {"pure": 1.7}, "free_path_nm": {"pure": 180}}, "mean_scattering_rates_of_phonons_at_300_K_per_ns": {"0.5 THz": {"by_the_defects": 0.0071, "by_their_mass_alone": 0.0021, "by_their_bonds_alone": 0.0049, "in_the_pure_crystal": 1.8}, "1 THz": {"by_the_defects": 0.11, "by_their_mass_alone": 0.033, "by_their_bonds_alone": 0.072, "in_the_pure_crystal": 8.0}, "1.5 THz": {"by_the_defects": 0.55, "by_their_mass_alone": 0.17, "by_their_bonds_alone": 0.37, "in_the_pure_crystal": 21}, "2 THz": {"by_the_defects": 1.4, "by_their_mass_alone": 0.43, "by_their_bonds_alone": 1.1, "in_the_pure_crystal": 37}, "3 THz": {"by_the_defects": 35, "by_their_mass_alone": 12, "by_their_bonds_alone": 34, "in_the_pure_crystal": 130}, "4 THz": {"by_the_defects": 47, "by_their_mass_alone": 9.5, "by_their_bonds_alone": 34, "in_the_pure_crystal": 170}}}, "lowest_resonance": {"frequency_THz": 2.6}, "the_guest's_neighbours": [{"to": "3 O", "distance_Å": 1.95, "stretching_constant_eV_per_Å2": 4.0}, {"to": "3 O", "distance_Å": 1.97, "stretching_constant_eV_per_Å2": 3.1}], "In's_neighbours_in_the_pure_crystal": [{"to": "6 O", "distance_Å": 2.19, "stretching_constant_eV_per_Å2": 4.3}], "principal_stiffnesses_against_moving_that_atom_alone_eV_per_Å2": {"Ge": [17.0, 23.1, 23.1], "In in the pure crystal": [10.3, 19.5, 19.5]}}, "HSE06": {"mean_conductivity_at_300_K_without_free_carriers_W_per_m_K": {"pure": 25.5, "1e17 per cm³": 25.5, "1e18 per cm³": 25.5, "1e19 per cm³": 25.3, "1e20 per cm³": 23.6, "1e21 per cm³": 17.6}, "defects_per_cm3_that_lower_it_by": {"a tenth": 1.5e+20, "half": "over 1e21"}, "with_1e20_defects_per_cm3": {"fall_at_300_K_percent": 7.2, "added_thermal_resistivity_at_300_K_m_K_per_kW": 3.1, "conductivity_at_300_K_with_part_of_the_scattering_W_per_m_K": {"the change of mass alone": 24.9, "the change of the bonds alone": 24.2}, "other_conductivities_W_per_m_K": {"across c, at 300 K": {"pure": 28.7, "with_defects": 26.4}, "along c, at 300 K": {"pure": 19.1, "with_defects": 18.1}, "at 200 K": {"pure": 44.8, "with_defects": 39.8}, "at 400 K": {"pure": 17.8, "with_defects": 16.8}, "at 600 K": {"pure": 11.0, "with_defects": 10.6}, "with boundaries that limit free paths to 20 nm, at 300 K": {"pure": 5.88, "with_defects": 5.45}, "with boundaries that limit free paths to 100 nm, at 300 K": {"pure": 10.7, "with_defects": 9.65}, "with boundaries that limit free paths to 1000 nm, at 300 K": {"pure": 17.4, "with_defects": 15.8}}, "below_which_half_of_the_heat_is_carried_by_relaxation_times_at_300_K": {"frequency_THz": {"pure": 1.7}, "free_path_nm": {"pure": 180}}, "mean_scattering_rates_of_phonons_at_300_K_per_ns": {"0.5 THz": {"by_the_defects": 0.0064, "by_their_mass_alone": 0.002, "by_their_bonds_alone": 0.0043, "in_the_pure_crystal": 1.7}, "1 THz": {"by_the_defects": 0.096, "by_their_mass_alone": 0.031, "by_their_bonds_alone": 0.063, "in_the_pure_crystal": 8.2}, "1.5 THz": {"by_the_defects": 0.49, "by_their_mass_alone": 0.17, "by_their_bonds_alone": 0.33, "in_the_pure_crystal": 20}, "2 THz": {"by_the_defects": 1.3, "by_their_mass_alone": 0.43, "by_their_bonds_alone": 0.97, "in_the_pure_crystal": 35}, "3 THz": {"by_the_defects": 43, "by_their_mass_alone": 10, "by_their_bonds_alone": 43, "in_the_pure_crystal": 120}, "4 THz": {"by_the_defects": 53, "by_their_mass_alone": 8.6, "by_their_bonds_alone": 40, "in_the_pure_crystal": 170}}}, "lowest_resonance": {"frequency_THz": 2.7}, "the_guest's_neighbours": [{"to": "5 O", "distance_Å": 1.96}, {"to": "1 O", "distance_Å": 1.98}], "In's_neighbours_in_the_pure_crystal": [{"to": "6 O", "distance_Å": 2.19, "stretching_constant_eV_per_Å2": 4.1}], "principal_stiffnesses_against_moving_that_atom_alone_eV_per_Å2": {"Ge": [17.2, 23.3, 23.3], "In in the pure crystal": [10.3, 19.5, 19.5]}}, "PBEsol": {"mean_conductivity_at_300_K_without_free_carriers_W_per_m_K": {"pure": 23.3, "1e17 per cm³": 23.3, "1e18 per cm³": 23.3, "1e19 per cm³": 23.1, "1e20 per cm³": 21.6, "1e21 per cm³": 16.1}, "defects_per_cm3_that_lower_it_by": {"a tenth": 1.5e+20, "half": "over 1e21"}, "with_1e20_defects_per_cm3": {"fall_at_300_K_percent": 7.2, "added_thermal_resistivity_at_300_K_m_K_per_kW": 3.3, "conductivity_at_300_K_with_part_of_the_scattering_W_per_m_K": {"the change of mass alone": 22.8, "the change of the bonds alone": 22.1}, "other_conductivities_W_per_m_K": {"across c, at 300 K": {"pure": 26.2, "with_defects": 24.1}, "along c, at 300 K": {"pure": 17.5, "with_defects": 16.6}, "at 200 K": {"pure": 41.0, "with_defects": 36.4}, "at 400 K": {"pure": 16.3, "with_defects": 15.4}, "at 600 K": {"pure": 10.2, "with_defects": 9.83}, "with boundaries that limit free paths to 20 nm, at 300 K": {"pure": 5.48, "with_defects": 5.09}, "with boundaries that limit free paths to 100 nm, at 300 K": {"pure": 9.81, "with_defects": 8.9}, "with boundaries that limit free paths to 1000 nm, at 300 K": {"pure": 16.0, "with_defects": 14.6}}, "below_which_half_of_the_heat_is_carried_by_relaxation_times_at_300_K": {"frequency_THz": {"pure": 1.6}, "free_path_nm": {"pure": 190}}, "mean_scattering_rates_of_phonons_at_300_K_per_ns": {"0.5 THz": {"by_the_defects": 0.0084, "by_their_mass_alone": 0.0023, "by_their_bonds_alone": 0.006, "in_the_pure_crystal": 1.9}, "1 THz": {"by_the_defects": 0.12, "by_their_mass_alone": 0.036, "by_their_bonds_alone": 0.084, "in_the_pure_crystal": 8.4}, "1.5 THz": {"by_the_defects": 0.6, "by_their_mass_alone": 0.19, "by_their_bonds_alone": 0.41, "in_the_pure_crystal": 22}, "2 THz": {"by_the_defects": 1.6, "by_their_mass_alone": 0.48, "by_their_bonds_alone": 1.3, "in_the_pure_crystal": 40}, "3 THz": {"by_the_defects": 21, "by_their_mass_alone": 10, "by_their_bonds_alone": 22, "in_the_pure_crystal": 120}, "4 THz": {"by_the_defects": 54, "by_their_mass_alone": 11, "by_their_bonds_alone": 43, "in_the_pure_crystal": 190}}}, "lowest_resonance": {"frequency_THz": 2.5}, "the_guest's_neighbours": [{"to": "5 O", "distance_Å": 1.98}, {"to": "1 O", "distance_Å": 1.99}], "In's_neighbours_in_the_pure_crystal": [{"to": "6 O", "distance_Å": 2.19, "stretching_constant_eV_per_Å2": 4.1}], "principal_stiffnesses_against_moving_that_atom_alone_eV_per_Å2": {"Ge": [15.8, 21.5, 21.7], "In in the pure crystal": [9.7, 18.4, 18.4]}}}, "agreement": "At 300 K, 1e20 of these defects per cm³ lower the mean conductivity by 7.4% in r²SCAN, 7.2% in HSE06 and 7.2% in PBEsol. So the methods agree closely on the added resistivity, whose largest value is 1.09 times the smallest. Beside that of the In that it replaces, the guest's mean stiffness is 28% higher in r²SCAN, 29% higher in HSE06 and 27% higher in PBEsol. In every method the change of the bonds alone scatters more than that of mass. The lowest resonance is at 2.6 THz in r²SCAN, 2.7 THz in HSE06 and 2.5 THz in PBEsol.", "structure": {"host": {"cell_in_Å": {"r²SCAN": {"a": 3.317, "c": 25.809}, "HSE06": {"a": 3.313, "c": 25.837}, "PBEsol": {"a": 3.317, "c": 25.791}}, "sites_in_r²SCAN": [["Zn", "3a", 0.0, 0.0, -0.0004], ["In", "3a", 0.0, 0.0, 0.2153], ["Ga", "3a", 0.0, 0.0, 0.4313], ["O", "3a", 0.0, 0.0, 0.0973], ["O", "3a", 0.0, 0.0, 0.3548], ["O", "3a", 0.0, 0.0, 0.507], ["O", "3a", 0.0, 0.0, 0.9232]], "starting_structure": "a calculated one from the Materials Project"}, "the_guest's_place_in_r²SCAN_as_fractions_of_the_cell": [0.0, 0.0, 0.215], "nearby_atoms_in_r²SCAN_in_Å_from_the_guest_with_x_along_a_and_y_in_the_plane_of_a_and_b": [["Ge", 0.0, 0.0, 0.0], ["O", -1.45, 0.84, 1.01], ["O", 0.0, -1.67, 1.01], ["O", 1.45, 0.84, 1.01], ["O", -1.45, -0.84, -1.04], ["O", 0.0, 1.67, -1.04], ["O", 1.45, -0.84, -1.04], ["O", 0.0, 0.0, -3.18], ["In", 1.64, -2.84, -0.01], ["In", 1.64, 2.84, -0.01], ["In", -1.64, 2.84, -0.01], ["In", 3.28, 0.0, -0.01], ["In", -3.28, 0.0, -0.01], ["In", -1.64, -2.84, -0.01]]}, "notes": {"on all the methods": ["These values are for this defect alone, spread at random, with no clusters or precipitates. The higher concentrations may be far more than the crystal can dissolve.", "A charged defect comes with free carriers or with other defects that balance its charge, and their own scattering is left out, as is any heat that carriers conduct. For a shallow dopant, the free carriers can scatter more than the dopant does.", "The charge's pull on the ions is included only within the supercell. In 16 tests in r²SCAN, carrying it on to 11 Å by Coulomb's law typically raised the added resistivity by about 10% (from −4 to +21%), so it's probably a little low here, unless other charges screen that pull. The rates at the lowest frequencies typically rose by half, and at most nearly threefold, while some others fell. In 56 more tests it moved the lowest resonance by over 10% in about a tenth, and at most by a factor of two.", "In r²SCAN the defect has less symmetry in the small supercell than in the large one. So where HSE06 and PBEsol split neighbours or stiffnesses that are alike in r²SCAN, that's probably their small supercell's doing.", "Spin–orbit coupling is left out.", "In r²SCAN, the added resistivity at 1e20 per cm³ changes by 0.11% without the finest mesh of wavevectors, by relaxation times, and by 5.2% if the second neighbours' own force constants come from the strain alone.", "The real material's atoms are disordered, which scatters phonons strongly. This ordered model conducts much better, so a defect lowers its conductivity by a larger share.", "The pure crystal's own force constants and scattering rates were calculated once beforehand, in 1,491 core-hours, which the runs below leave out.", "VASP prints its BRMIX warning once in a charged cell's first, rough run, since that starts from neutral atoms' density. That one is harmless."]}, "run_times": ["r²SCAN relaxation in VASP (63 atoms): 527 s on 16 vCPUs (Intel Xeon).", "r²SCAN force constants in VASP, 2 runs (63 atoms): 2,471 to 2,543 s each on 16 vCPUs (AMD EPYC).", "the change in the force constants, and the supercell's stability, 4 runs: 2 s each on 4 vCPUs (AMD EPYC, Intel Xeon).", "r²SCAN relaxation in VASP, 2 runs (175 atoms): 529 to 4,039 s each on 32 vCPUs (AMD EPYC).", "r²SCAN force constants in VASP, 3 runs (175 atoms): 2,672 to 3,871 s each on 32 vCPUs (AMD EPYC, Intel Xeon).", "the T-matrix, and the Boltzmann equation in phono3py, 3 runs: 179 to 223 s each on 16 vCPUs (AMD EPYC, Intel Xeon).", "the scattering's phase shifts, for any resonances, 3 runs: 77 to 91 s each on 16 vCPUs (AMD EPYC).", "HSE06 relaxation in VASP (63 atoms): 725 s on 16 vCPUs (Intel Xeon).", "HSE06 force constants in VASP, 5 runs (63 atoms): 1,638 to 2,176 s each on 16 vCPUs (AMD EPYC, Intel Xeon).", "PBEsol relaxation in VASP (63 atoms): 310 s on 16 vCPUs (AMD EPYC).", "PBEsol force constants in VASP (63 atoms): 1,908 s on 16 vCPUs (AMD EPYC)."]}